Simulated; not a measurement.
{"formula": "LaAs", "space_group": "Pm-3m", "property": "plasma frequency and Fermi velocity", "method": {"name": "r²SCAN+rVV10", "program": "The DFT code and BoltzTraP2 26.3.1", "known_error": "In our tests on 28 metals, its plasma frequencies missed the measured ones by 13% in the median and were mostly too high, most of all in the magnets Fe and FeSn, at 1.7 and 2.6 times the measured."}, "notes": ["BoltzTraP2 interpolated the bands from 2275 irreducible k-points. The sums over the Fermi surface are at 300 K, without spin–orbit coupling. The plasma frequency is Drude's, unscreened. All electrons are taken to have one mean free path λ, which isn't calculated. Correlations that make electrons heavier are left out.", "The remaining notes are on the crystal's structure and ground state.", "A real form can lie above another if it is made at high pressure or temperature. DFT can also misrank two forms, as r²SCAN puts rutile above anatase, and hcp Co above bcc."], "structure": {"cell": {"a": 3.726}, "sites": [["La", "1a", 0, 0, 0], ["As", "1b", 0.5, 0.5, 0.5]], "relaxed_in": "r²SCAN+rVV10", "starting_structure": "a calculated one from the Materials Project"}, "values": {"plasma_frequency_eV": 2.31, "rms_fermi_velocity_1e5_m_per_s": 4.46, "resistivity_times_mean_free_path_1e-16_ohm_m2": 42.8}, "ground_state": {"method": "r²SCAN+rVV10", "program": "dft", "energy_above_hull_meV_per_atom": 382, "magnetic_order": "none"}, "notes_on_the_results": {"notes": ["On their own k-mesh, these sums have 0.26 states per eV and atom at the Fermi level.", "The remaining notes are on the crystal's structure and ground state.", "The crystal's relaxation began in space group P4/mmm with 2 atoms in the primitive cell, and ended within 0.03 Å of the higher symmetry of space group Pm-3m.", "The crystal lies 382 meV per atom above another structure of this formula, a measured one (COD 1527913) in space group Fm-3m."]}, "run_times": {"this_property": ["r²SCAN+rVV10 single point with band energies, 6 runs (2 atoms, 864 k-points): from 7 s (bands at 144 k-points) to 10 s (bands at 320 k-points) on 4 vCPUs (AMD EPYC), summing to 50 s.", "r²SCAN+rVV10 single point with band energies (2 atoms, 864 k-points, bands at 2,275 k-points): 7 s on 16 vCPUs (AMD EPYC).", "BoltzTraP2, band interpolation and Boltzmann transport, 4 runs (2 atoms): from 7 s (3 bands, 144 irreducible k-points) to 49 s (4 bands, 2,275 irreducible k-points) on 4 vCPUs (AMD EPYC), summing to 79 s.", "Together these used 10 vCPU-minutes."]}}